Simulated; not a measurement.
{"series": "Monolayers with Mn on the site of a cation beside a vacancy on the site of an anion", "what_changes": "the host", "about": "These values are gathered from the members' own records, and the series may have further members that aren't given here. A pair of members is compared in the methods that have both. The methods disagree on it if two put it in opposite orders, each by more than any stated margin, and it's otherwise too close to tell if one is within that margin. Signs are counted likewise. A percentage is null where the mean size is within the margin. Agreement between methods doesn't show that they're right.", "quantities": [{"quantity": "the neutral defect's formation energy, with every element from its own phase, in eV", "methods_and_checks": ["Plane-wave DFT, of single defects or pairs in free-standing monolayers, in cells of 72 to 252 sites at Γ, with no spin–orbit coupling. Each charge's lowest shape and spin was searched for, and charged cells are corrected to a lone defect. HSE06, r²SCAN+rVV10 and rev-vdW-DF2 are relaxed on their own lattices. The screened hybrid, whose exact exchange follows the sheet's screening, is a single point on HSE06's structure. X_Y is X on a site of Y, v a vacancy, ad an adatom and i an interstitial. The levels missed their lab check, by about 15% of the gap against 12 that were measured on substrates, and ordered those no better than chance. HSE06's type of doping was right in 24 of 26 cases. No formation energy was checked against a measurement."], "members": [{"member": "Mn_W–v_S in WS₂", "note": "Its reservoir is a metal that HSE06 suits poorly.", "HSE06": 4.66, "r²SCAN+rVV10": 3.97, "rev-vdW-DF2": 3.84}, {"member": "Mn_W–v_Se in WSe₂", "note": "Its reservoir is a metal that HSE06 suits poorly.", "HSE06": 3.89, "r²SCAN+rVV10": 3.35, "rev-vdW-DF2": 3.29}, {"member": "Mn_Mo–v_Se in MoSe₂", "note": "Its reservoir is a metal that HSE06 suits poorly.", "HSE06": 3.91, "r²SCAN+rVV10": 3.55, "rev-vdW-DF2": 3.51}, {"member": "Mn_Mo–v_Te in MoTe₂", "note": "Its reservoir is a metal that HSE06 suits poorly. At the charge 0, r²SCAN+rVV10 has another shape or spin than HSE06, and rev-vdW-DF2 starts from that.", "HSE06": 2.72, "r²SCAN+rVV10": 2.57, "rev-vdW-DF2": 3.11}, {"member": "Mn_Hf–v_S in HfS₂", "note": "Its reservoir is a metal that HSE06 suits poorly.", "HSE06": 4.57, "r²SCAN+rVV10": 5.13, "rev-vdW-DF2": 5.58}], "agreement": {"margin": 0.1, "all methods": {"on_each_member's_sign": {"agree": 5, "disagree": 0}, "on_each_pair's_order": {"agree": 8, "disagree": 0, "too_close_to_tell": 2}}, "r²SCAN+rVV10 against HSE06": {"on_each_member's_sign": {"agree": 5, "disagree": 0}, "on_each_pair's_order": {"agree": 8, "disagree": 0, "too_close_to_tell": 2}, "mean_difference": -0.236, "mean_absolute_difference_as_percent_of_the_mean_size": 11.6, "mean_absolute_difference_in_changes_between_members_as_percent_of_their_mean_size": 63.4}, "rev-vdW-DF2 against HSE06": {"on_each_member's_sign": {"agree": 5, "disagree": 0}, "on_each_pair's_order": {"agree": 8, "disagree": 0, "too_close_to_tell": 2}, "mean_difference": -0.084, "mean_absolute_difference_as_percent_of_the_mean_size": 16.3, "mean_absolute_difference_in_changes_between_members_as_percent_of_their_mean_size": 102.0}}}, {"quantity": "the (+1/0) level, in eV above the middle of each method's own gap", "methods_and_checks": ["Plane-wave DFT, of single defects or pairs in free-standing monolayers, in cells of 72 to 252 sites at Γ, with no spin–orbit coupling. Each charge's lowest shape and spin was searched for, and charged cells are corrected to a lone defect. HSE06, r²SCAN+rVV10 and rev-vdW-DF2 are relaxed on their own lattices. The screened hybrid, whose exact exchange follows the sheet's screening, is a single point on HSE06's structure. X_Y is X on a site of Y, v a vacancy, ad an adatom and i an interstitial. The levels missed their lab check, by about 15% of the gap against 12 that were measured on substrates, and ordered those no better than chance. HSE06's type of doping was right in 24 of 26 cases. No formation energy was checked against a measurement."], "members": [{"member": "Mn_W–v_S in WS₂", "note": "HSE06's gap is 2.36 eV.", "HSE06": -0.94, "screened hybrid": -0.98, "r²SCAN+rVV10": -1.0, "rev-vdW-DF2": -1.26}, {"member": "Mn_W–v_Se in WSe₂", "note": "HSE06's gap is 2.08 eV.", "HSE06": -0.88, "screened hybrid": -0.89, "r²SCAN+rVV10": -0.9, "rev-vdW-DF2": -1.17}, {"member": "Mn_Mo–v_Se in MoSe₂", "note": "HSE06's gap is 1.98 eV.", "HSE06": -0.75, "screened hybrid": -0.71, "r²SCAN+rVV10": -0.68, "rev-vdW-DF2": -0.93}, {"member": "Mn_Mo–v_Te in MoTe₂", "note": "HSE06's gap is 1.57 eV. At the charge 0, r²SCAN+rVV10 has another shape or spin than HSE06, and rev-vdW-DF2 starts from that.", "HSE06": -0.63, "screened hybrid": -0.51, "r²SCAN+rVV10": -0.48, "rev-vdW-DF2": -0.54}, {"member": "Mn_Hf–v_S in HfS₂", "note": "HSE06's gap is 2.18 eV.", "HSE06": -0.28, "screened hybrid": -0.21, "r²SCAN+rVV10": 0.0, "rev-vdW-DF2": 0.22}], "agreement": {"margin": 0.1, "all methods": {"on_each_member's_sign": {"agree": 4, "disagree": 1}, "on_each_pair's_order": {"agree": 9, "disagree": 0, "too_close_to_tell": 1}}, "screened hybrid against HSE06": {"on_each_member's_sign": {"agree": 5, "disagree": 0}, "on_each_pair's_order": {"agree": 9, "disagree": 0, "too_close_to_tell": 1}, "mean_difference": 0.036, "mean_absolute_difference_as_percent_of_the_mean_size": 8.0, "mean_absolute_difference_in_changes_between_members_as_percent_of_their_mean_size": 25.5}, "r²SCAN+rVV10 against HSE06": {"on_each_member's_sign": {"agree": 4, "disagree": 0, "too_close_to_tell": 1}, "on_each_pair's_order": {"agree": 9, "disagree": 0, "too_close_to_tell": 1}, "mean_difference": 0.084, "mean_absolute_difference_as_percent_of_the_mean_size": 16.7, "mean_absolute_difference_in_changes_between_members_as_percent_of_their_mean_size": 54.1}, "rev-vdW-DF2 against HSE06": {"on_each_member's_sign": {"agree": 4, "disagree": 1}, "on_each_pair's_order": {"agree": 9, "disagree": 0, "too_close_to_tell": 1}, "mean_difference": -0.04, "mean_absolute_difference_as_percent_of_the_mean_size": 39.7, "mean_absolute_difference_in_changes_between_members_as_percent_of_their_mean_size": 128.7}}}, {"quantity": "the (0/-1) level, in eV above the middle of each method's own gap", "methods_and_checks": ["Plane-wave DFT, of single defects or pairs in free-standing monolayers, in cells of 72 to 252 sites at Γ, with no spin–orbit coupling. Each charge's lowest shape and spin was searched for, and charged cells are corrected to a lone defect. HSE06, r²SCAN+rVV10 and rev-vdW-DF2 are relaxed on their own lattices. The screened hybrid, whose exact exchange follows the sheet's screening, is a single point on HSE06's structure. X_Y is X on a site of Y, v a vacancy, ad an adatom and i an interstitial. The levels missed their lab check, by about 15% of the gap against 12 that were measured on substrates, and ordered those no better than chance. HSE06's type of doping was right in 24 of 26 cases. No formation energy was checked against a measurement."], "members": [{"member": "Mn_W–v_S in WS₂", "note": "HSE06's gap is 2.36 eV.", "HSE06": 0.33, "screened hybrid": 0.38, "r²SCAN+rVV10": 0.42, "rev-vdW-DF2": 0.56}, {"member": "Mn_W–v_Se in WSe₂", "note": "HSE06's gap is 2.08 eV.", "HSE06": 0.28, "screened hybrid": 0.31, "r²SCAN+rVV10": 0.34, "rev-vdW-DF2": 0.46}, {"member": "Mn_Mo–v_Se in MoSe₂", "note": "HSE06's gap is 1.98 eV.", "HSE06": 0.31, "screened hybrid": 0.31, "r²SCAN+rVV10": 0.32, "rev-vdW-DF2": 0.43}, {"member": "Mn_Mo–v_Te in MoTe₂", "note": "HSE06's gap is 1.57 eV. At the charge 0, r²SCAN+rVV10 has another shape or spin than HSE06, and rev-vdW-DF2 starts from that.", "HSE06": -0.02, "screened hybrid": 0.03, "r²SCAN+rVV10": 0.0, "rev-vdW-DF2": 0.04}, {"member": "Mn_Hf–v_S in HfS₂", "note": "No such level was found in or near the gap."}], "agreement": {"margin": 0.1, "all methods": {"on_each_member's_sign": {"agree": 3, "disagree": 0, "too_close_to_tell": 1}, "on_each_pair's_order": {"agree": 3, "disagree": 0, "too_close_to_tell": 3}}, "screened hybrid against HSE06": {"on_each_member's_sign": {"agree": 3, "disagree": 0, "too_close_to_tell": 1}, "on_each_pair's_order": {"agree": 3, "disagree": 0, "too_close_to_tell": 3}, "mean_difference": 0.0325, "mean_absolute_difference_as_percent_of_the_mean_size": 13.8, "mean_absolute_difference_in_changes_between_members_as_percent_of_their_mean_size": 15.7}, "r²SCAN+rVV10 against HSE06": {"on_each_member's_sign": {"agree": 3, "disagree": 0, "too_close_to_tell": 1}, "on_each_pair's_order": {"agree": 3, "disagree": 0, "too_close_to_tell": 3}, "mean_difference": 0.045, "mean_absolute_difference_as_percent_of_the_mean_size": 19.1, "mean_absolute_difference_in_changes_between_members_as_percent_of_their_mean_size": 25.9}, "rev-vdW-DF2 against HSE06": {"on_each_member's_sign": {"agree": 3, "disagree": 0, "too_close_to_tell": 1}, "on_each_pair's_order": {"agree": 3, "disagree": 0, "too_close_to_tell": 3}, "mean_difference": 0.148, "mean_absolute_difference_as_percent_of_the_mean_size": 62.8, "mean_absolute_difference_in_changes_between_members_as_percent_of_their_mean_size": 52.8}}}]}